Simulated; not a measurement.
{"material": "amorphous Nb₃₅Al₇Te₅₈ oxide", "nominal_atomic_percent": {"Al": 2.23, "Nb": 11.15, "O": 68.15, "Te": 18.47}, "how_its_cells_were_made": "The learned potential PET-MAD-S 1.6 cooled 6 melts of about 102 atoms (starting temperature 3200 to 3600 K) at 70 to 78 K/ps, with its pressure corrected to DFT's, to 45% of their starting temperature, and then to 300 K in a few ps. VASP, in r²SCAN+rVV10 without spin, then relaxed each glass's atoms and volume at 0 K. Springs kept the hot anions from pairing. So fast a quench leaves more disorder than a real glass has, and the composition may really crystallise or unmix.", "cell": "Number 1 of 6. One cell's values scatter about the glass's.", "atoms_in_the_cell": {"Al": 2, "Nb": 12, "O": 71, "Te": 19}, "structure": {"method": "A learned potential's quench, last relaxed in r²SCAN+rVV10 by our DFT code.", "cubic_cell_side_angstrom": 11.661, "positions_angstrom": {"Al": [[5.14, 4.56, 8.44], [7.47, 1.4, 6.34]], "Nb": [[8.02, 4.84, 7.21], [4.32, 7.72, 9.37], [10.21, 8.44, 3.88], [2.08, 8.07, 2.91], [4.96, 3.58, 5.49], [3.75, 10.94, 8.87], [7.16, 11.57, 9.65], [5.34, 8.57, 1.45], [10.09, 9.85, 9.03], [4.69, 2.14, 11.3], [11.26, 4.46, 9.19], [6.91, 10.39, 4.21]], "O": [[8.01, 11.54, 3.06], [11.35, 2.11, 6.82], [5.98, 7.88, 8.25], [1.67, 6.27, 3.29], [2.26, 5.85, 11.42], [5.3, 7.78, 10.99], [3.68, 0.3, 7.47], [11.58, 5.98, 0.63], [6.59, 1.16, 10.85], [6.02, 2.14, 5.59], [1.18, 4.09, 8.04], [1.95, 1.81, 9.07], [6.19, 8.86, 5.55], [8.63, 3.0, 0.54], [7.86, 6.81, 6.56], [10.9, 10.2, 11.0], [9.45, 7.48, 11.37], [7.49, 5.57, 11.43], [6.17, 8.9, 2.99], [4.02, 0.77, 10.33], [5.59, 10.5, 9.41], [3.53, 9.43, 2.45], [1.48, 7.23, 6.55], [10.61, 0.2, 1.67], [3.27, 8.13, 4.57], [9.52, 8.06, 8.52], [3.85, 7.24, 1.59], [11.49, 0.04, 8.64], [11.48, 1.82, 4.12], [8.05, 4.52, 2.61], [6.98, 5.13, 8.82], [0.56, 3.63, 10.76], [8.61, 9.33, 4.3], [6.11, 6.38, 2.03], [9.17, 0.21, 9.76], [7.23, 8.57, 0.65], [8.16, 4.66, 5.24], [7.14, 0.75, 8.05], [0.58, 8.81, 3.66], [5.39, 3.49, 9.86], [10.66, 2.44, 9.38], [2.71, 8.04, 10.33], [3.35, 2.95, 4.69], [8.18, 9.67, 10.02], [2.0, 10.87, 9.88], [9.53, 10.63, 7.53], [3.87, 3.44, 7.46], [9.79, 4.83, 10.54], [3.1, 3.23, 11.53], [5.28, 11.36, 3.56], [7.98, 2.99, 7.22], [0.82, 4.1, 5.34], [7.13, 11.41, 5.68], [3.26, 5.34, 5.23], [5.79, 4.79, 6.76], [10.2, 9.15, 2.0], [4.11, 5.96, 8.87], [5.78, 4.56, 4.07], [3.63, 9.14, 8.2], [9.87, 4.83, 7.83], [6.15, 3.48, 0.54], [0.14, 9.0, 8.35], [10.65, 8.44, 5.8], [0.29, 6.12, 9.38], [9.35, 2.23, 2.89], [9.06, 1.48, 5.35], [9.7, 6.77, 3.54], [3.7, 4.55, 2.28], [5.09, 10.44, 0.87], [1.42, 8.27, 1.12], [4.76, 1.4, 1.36]], "Te": [[7.28, 8.54, 7.03], [1.04, 7.47, 11.11], [10.75, 3.09, 5.3], [4.71, 5.56, 1.07], [0.87, 0.68, 10.14], [4.01, 11.37, 2.18], [2.15, 4.38, 3.88], [9.68, 10.49, 0.8], [7.31, 5.73, 3.9], [9.84, 0.54, 3.69], [9.67, 5.75, 0.53], [7.64, 2.7, 2.09], [1.58, 4.24, 0.51], [7.61, 7.81, 10.63], [3.26, 7.12, 6.1], [11.2, 7.5, 7.34], [2.1, 2.63, 7.32], [9.92, 1.22, 8.16], [7.38, 3.83, 10.63]]}}, "density": {"method": "The volume that VASP's r²SCAN+rVV10 gave after the learned potential's quench.", "known_error": "It was 4% from the measured density (root mean square) in 45 oxide glasses and dense films.", "g_per_cm3": 4.95}, "thermal_conductivity": {"method": "Calculated by the harmonic theory of Allen and Feldman, in r²SCAN+rVV10 without spin, by our plane-wave PAW DFT code. That relaxed the cell's atoms again at its volume, to 0.003 eV/Å, and found its force constants by perturbation theory, at 500 eV and Γ. They were interpolated to 4×4×4 wavevectors, with the long-ranged forces of the Born charges. A mode's diffusivity sums its couplings to the others by the heat flux, and we gave that sum's delta function a Gaussian's standard deviation of 0.97 meV, which is four spacings of the lower half of the modes. The modes have Bose–Einstein statistics, and the structure is frozen at every temperature. Anharmonicity, the long free paths of sound waves, any electrons' heat and a film's interfaces are left out.", "known_error": "It usually reads low, and it failed its check on films. For about 55 bulk oxide glasses at room temperature, it gave a median 0.8 of the measured value, and 0.65 to 1.1 for eight in ten. About a quarter of those were measured as diffusivities, which we multiplied by our own heat capacities. For 19 oxide and nitride films the median was 0.8 too, but that range was 0.5 to 1.6, and it predicted the changes between one laboratory's films no better than assuming none. In–Zn and In–Ga–Zn oxides read 0.45 to 0.75, and no oxide of Hf or Zr could be checked. Other temperatures are nearly unchecked, and the cold values can be much lower still, as Si₃N₄'s was at 100 K.", "at_300_k_w_per_m_k": 0.625, "along_x_y_and_z_at_300_k_w_per_m_k": [0.673, 0.6, 0.602], "by_temperature_w_per_m_k": {"100 K": 0.326, "150 K": 0.441, "200 K": 0.523, "250 K": 0.582, "300 K": 0.625, "400 K": 0.68, "500 K": 0.712, "600 K": 0.731}}, "dielectric_response": {"method": "Perturbation theory in r²SCAN+rVV10 by our DFT code, on a shifted 2×2×2 mesh, with the ions' part from the harmonic modes at Γ. One soft mode can dominate that part in a cell.", "known_error": "These weren't themselves checked against measurements. In 356 oxide cells both constants were a median 2% above those of a method in VASP, whose static constant erred by about 25% against measured oxides. That one was 1.6 to 1.8 times too high for five of nine films with much La or Zr, and only 0.4 to 0.6 of the four highest measured constants, those of Nb₂O₅, SrTa₂O₆, LaLuO₃ and a bismuth borate.", "electronic_dielectric_constant": 4.47, "static_dielectric_constant": 24.9, "mean_born_charges_e": {"Al": 3.67, "Nb": 6.02, "O": -2.34, "Te": 4.57}}, "run_times": ["r²SCAN+rVV10 relaxation, perturbation theory with a field and Allen–Feldman sums in our DFT code (104 atoms): 905 s on 16 vCPUs (AMD EPYC)."]}